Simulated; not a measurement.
{"formula": "LaIrSb2", "space_group": "Cmmm", "property": "relaxed structure and formation energy", "method": {"name": "r²SCAN+rVV10", "program": "our DFT code"}, "notes": ["A learned potential took the relaxation's first steps, and DFT finished it. No distortion of lower symmetry was looked for, except any that an order of spins or orbitals brings, so the crystal may be unstable against one.", "The values with spin–orbit coupling rest on a further run, with no atom moved. All the others leave it out. In our tests on six compounds, our DFT code and VASP differed by 0.01 eV per atom on average in the coupling's effect on the formation energy.", "The hull is built from a list of measured and predicted phases of these elements, in the same method. Most of those were relaxed by a learned potential and then loosely by DFT, which in a few left the potential's cell as it was.", "In our tests the cohesive energies of 22 transition metals missed by 0.4 eV per atom on average, and a compound carries its elements' errors in proportion.", "The states at the Fermi level are averaged over about 0.1 eV.", "The formation energy is relative to double hcp La, fcc Ir and rhombohedral Sb.", "Our list of phases has no other structure of this formula, so none was compared."], "structure": {"cell": {"a": 5.858, "b": 7.995, "c": 4.306}, "sites": [["La", "2a", 0, 0, 0], ["Ir", "2b", 0.5, 0, 0], ["Sb", "4j", 0, 0.3045, 0.5]], "relaxed_in": "r²SCAN+rVV10", "before_relaxation": {"source": "a calculated one from the Alexandria database", "space_group": "Cmmm", "cell": {"a": 5.91, "b": 8.044, "c": 4.348}, "sites": [["La", "2a", 0, 0, 0], ["Ir", "2b", 0.5, 0, 0], ["Sb", "4j", 0, 0.3044, 0.5]]}}, "values": {"formation_energy_eV_per_atom": -0.844, "energy_above_hull_meV_per_atom": 99, "cohesive_energy_eV_per_atom": 5.2, "band_gap_eV": 0.0, "states_at_fermi_level_per_eV_per_atom": 0.12, "unenhanced_sommerfeld_coefficient_mJ_per_K2_per_mol_of_atoms": 0.27, "density_g_per_cm3": 9.46, "volume_Å3_per_atom": 25.21, "magnetic_order": "none", "formation_energy_with_spin_orbit_eV_per_atom": -0.826, "band_gap_with_spin_orbit_eV": 0.0, "states_at_fermi_level_with_spin_orbit_per_eV_per_atom": 0.12, "dimensions_of_bonding": 3, "is_polar": false, "nearest_neighbours_Å": {"Ir–Sb": 2.66, "La–Ir": 2.93}, "neighbours": {"La": "2 Ir at 2.93 Å (180° apart) and 4 Sb at 3.25 Å", "Ir": "4 Sb at 2.66 Å and 2 La at 2.93 Å", "Sb": "2 Ir at 2.66 Å (108° apart), 3 Sb (2 at 3.06 and 1 at 3.13 Å) and 2 La at 3.25 Å"}, "lowest_mixture_of_other_formulas": [{"formula": "La2Ir3Sb4", "space_group": "Pnma", "share_of_atoms": 0.562, "formation_energy_eV_per_atom": -0.858, "structure_is_from": "the Materials Project"}, {"formula": "LaSb", "space_group": "Fm-3m", "share_of_atoms": 0.25, "formation_energy_eV_per_atom": -1.52, "structure_is_from": "the Materials Project"}, {"formula": "IrSb2", "space_group": "P2_1/c", "share_of_atoms": 0.188, "formation_energy_eV_per_atom": -0.43, "structure_is_from": "the Materials Project"}], "energy_above_that_mixture_meV_per_atom": 99}, "notes_on_the_results": {"notes": ["No lower state came from starting with parallel spins.", "Its electrons could fill whole bands, but these overlap the next by at least 0.78 eV."], "on_the_method": {"known_error": "On compounds with a large volume per atom in our tests, it missed measured formation enthalpies by 0.06 eV per atom and volumes by 1.7% on average. Its competing phases and elements may have used any of our builds. Put on one zero, their energies agreed within 0.13 meV per atom in nine of ten, but about one magnetic run in fifty ended in another state."}}, "run_times": {"relaxation_and_ground_state": ["The learned potential PET-MAD, first guess at the structure, which DFT may not use (4 atoms): 18 s on 4 vCPUs (AMD EPYC).", "Our DFT code, r²SCAN+rVV10 single point, 4 runs (4 atoms): from 7 s (90 k-points, spin-polarised) to 17 s (288 k-points, spin-polarised, light settings) on 4 vCPUs (Intel Xeon), summing to 53 s.", "Our DFT code, r²SCAN+rVV10 relaxation (4 atoms, 420 k-points, 7 steps): 16 s on 4 vCPUs (Intel Xeon).", "Our DFT code, r²SCAN+rVV10 relaxation (4 atoms, 2,112 k-points, 5 steps): 10 s on 16 vCPUs (AMD EPYC).", "Our DFT code, r²SCAN+rVV10 single point with band energies, 2 runs (4 atoms, 448 k-points): 8 s (bands at 1,096 k-points) and 11 s (bands at 346 k-points) on 16 vCPUs.", "Our DFT code, r²SCAN+rVV10 single point with band energies, 2 runs (4 atoms, 448 k-points): 12 s (bands at 17 k-points) and 14 s (bands at 20 k-points) on 4 vCPUs (Intel Xeon).", "Our DFT code, r²SCAN+rVV10 single point with density of states (4 atoms, 1,890 k-points): 17 s on 16 vCPUs (Intel Xeon).", "Our DFT code, r²SCAN+rVV10+SOC single point with density of states (4 atoms, 1,890 k-points): 24 s on 16 vCPUs (AMD EPYC).", "Together these used 26 vCPU-minutes."]}}